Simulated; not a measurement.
{"formula": "Ba12P6N", "space_group": "R-3", "property": "relaxed structure and formation energy", "method": {"name": "r²SCAN+rVV10", "program": "dft", "known_error": "On compounds with a large volume per atom in our tests, it missed measured formation enthalpies by 0.06 eV per atom and volumes by 1.7% on average. Its competing phases and elements may have used any of our builds. Put on one zero, their energies agreed within 0.13 meV per atom in nine of ten, but about one magnetic run in fifty ended in another state."}, "notes": ["A learned potential took the relaxation's first steps, and DFT finished it. No distortion of lower symmetry was looked for, except any that an order of spins or orbitals brings, so the crystal may be unstable against one.", "The hull is built from a list of measured and predicted phases of these elements, in the same method. Most of those were relaxed by a learned potential and then loosely by DFT, which in a few left the potential's cell as it was.", "The states at the Fermi level are averaged over about 0.1 eV.", "A label such as Ba1 counts that element's sites, in the structure's order.", "The formation energy is relative to bcc Ba, black P (measured enthalpies usually start from red P or else from white P, which lies higher) and N₂ molecules.", "Our list of phases has no other structure of this formula, so none was compared."], "caution": "Some of these results are doubtful; see the notes after them.", "values": {"formation_energy_eV_per_atom": -1.034, "energy_above_hull_meV_per_atom": 69, "cohesive_energy_eV_per_atom": 3.81, "band_gap_eV": 0.0, "states_at_fermi_level_per_eV_per_atom": 0.39, "unenhanced_sommerfeld_coefficient_mJ_per_K2_per_mol_of_atoms": 0.93, "density_g_per_cm3": 4.29, "volume_Å3_per_atom": 37.63, "magnetic_order": "ferromagnetic", "kind_of_order_is_decided_in_this_method": false, "net_moment_μB_per_formula_unit": 2.91, "dimensions_of_bonding": 3, "is_polar": false, "nearest_neighbours_Å": {"Ba–N": 2.82, "Ba–P": 3.14}, "neighbours": {"Ba1": "4 P at 3.14 to 3.39 Å [BaP₄, with angles of 99 to 130°]", "Ba2": "1 N at 2.82 Å and 3 P (2 at 3.26 and 1 at 3.35 Å) [BaNP₃, with angles of 94 to 137°]", "P": "7 Ba at 3.14 to 3.39 Å", "N": "6 Ba at 2.82 Å"}, "shortest_distances_of_other_pairs_Å": {"Ba–Ba": 3.74}, "lowest_mixture_of_other_formulas": [{"formula": "Ba5P3", "space_group": "P6_3/mcm", "share_of_atoms": 0.842, "formation_energy_eV_per_atom": -1.191, "structure_is_by_analogy": true}, {"formula": "Ba2N", "space_group": "R-3m", "share_of_atoms": 0.158, "formation_energy_eV_per_atom": -0.637, "structure_is_from": "the Materials Project"}], "energy_above_that_mixture_meV_per_atom": 69}, "structure": {"cell": {"a": 13.687, "c": 13.222}, "sites": [["Ba", "18f", 0.0366, 0.2186, 0.4048], ["Ba", "18f", 0.0478, 0.1973, 0.8928], ["P", "18f", 0.054, 0.2695, 0.6567], ["N", "3a", 0, 0, 0]], "relaxed_in": "r²SCAN+rVV10", "before_relaxation": {"source": "a calculated one from the Alexandria database", "space_group": "R-3", "cell": {"a": 13.871, "c": 13.357}, "sites": [["Ba", "18f", 0.0348, 0.2181, 0.4021], ["Ba", "18f", 0.0455, 0.1974, 0.8921], ["P", "18f", 0.0531, 0.2684, 0.6563], ["N", "3a", 0, 0, 0]]}}, "notes_on_the_results": {"notes": ["Through its 4 P, Ba1 shares edges with 5 Ba, and corners with 14 Ba (Ba–P–Ba 93 to 166°). Through its 3 P and 1 N, Ba2 shares edges with 5 Ba, and corners with 13 Ba (Ba–N/P–Ba 93 to 180°).", "The magnetic order is undecided, since the lowest states are too close to rank with confidence. DFT often gives a metal weak moments that the real one lacks, so this one's may not be real."]}, "run_times": {"relaxation_and_ground_state": ["The learned potential PET-MAD, first guess at the structure, which DFT may not use (19 atoms): 14 s on 4 vCPUs (AMD EPYC).", "r²SCAN+rVV10 single point, 9 runs: from 9 s (19 atoms, 54 k-points, light settings) to 3.3 min (19 atoms, 54 k-points, spin-polarised, light settings) on 16 vCPUs (Intel Xeon), summing to 6.7 min.", "r²SCAN+rVV10 relaxation, 4 runs (19 atoms): from 29 s (162 k-points, 2 steps) to 80 s (4×4×4 k-mesh, 8 steps) on 16 vCPUs (Intel Xeon), summing to 3.8 min.", "r²SCAN+rVV10 single point with band energies, 2 runs (19 atoms, 162 k-points, spin-polarised): 48 s (bands at 12 k-points) and 1.7 min (bands at 70 k-points) on 16 vCPUs (Intel Xeon).", "Together these used 3.5 vCPU-hours."]}}